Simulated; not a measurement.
{"formula": "Sr(NO3)2", "space_group": "Pa-3", "property": "the elastic constants, and the bulk, shear and Young's moduli", "method": {"name": "small strains, starting from the crystal as relaxed in LDA", "program": "our DFT code", "run_in": "LDA", "as_run": ["Our DFT code strained the relaxed crystal, in LDA."], "in_general": "The cell is strained slightly along each independent direction, its atoms are relaxed, and the elastic constants are read from the stresses, in the ground state's own method and magnetic order. The moduli are Hill's means for a dense polycrystal at 0 K. They say how a perfect crystal gives at first, and nothing of when it yields or breaks. Our DFT code, VASP or ABINIT gives the forces and stresses, and our own scripts fit the constants to them. Outside our DFT code they also relax the atoms, and they correct VASP's stress for its cutoff."}, "notes": ["Our DFT code strained the relaxed crystal, in LDA."], "structure": {"cell": {"a": 7.557}, "sites": [["Sr", "4a", 0, 0, 0], ["N", "8c", 0.3395, 0.3395, 0.3395], ["O", "24d", 0.0262, 0.7319, 0.7762]], "relaxed_in": "LDA", "starting_structure": "a measured one from the Crystallography Open Database"}, "values": {"bulk_modulus_in_GPa": 46, "shear_modulus_in_GPa": 17, "Young's_modulus_in_GPa": 46}, "notes_on_the_results": {"notes": ["Elastic constants in GPa (atoms relaxed under strains of about 1%): C₁₁ = 59.5, C₁₂ = 39.2, C₄₄ = 24.2.", "A polycrystal, by Hill's mean: bulk modulus 46.0 GPa, shear modulus 17.1 GPa, Young's modulus 45.6 GPa, Poisson's ratio 0.33."]}, "run_times": {"this_calculation": ["Our DFT code, LDA relaxation in a fixed cell for the elastic constants, 3 runs (36 atoms, 54 k-points): from 5 s (2 steps) to 34 s (7 steps) on 16 vCPUs (AMD EPYC), summing to 71 s."]}}